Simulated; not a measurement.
{"formula": "DyNiSb", "space_group": "F-43m", "property": "large polarons", "method": {"name": "r²SCAN, by Fröhlich's model and Feynman's solution of it, from the band masses, the Born charges and the vibrations at Γ", "program": "our DFT code", "known_error": "In our tests on six simple semiconductors and halides, the electrons' coupling lay within 20% of the value that follows from measurements in five (listed by Devreese, arXiv:cond-mat/0004497) and was half of it in CuCl (whose measured phonon we took from memory), and holes, edges of d or f bands and compounds of Pb, Bi or Po weren't tested; none of those tests used our PAW files with 4f in the core."}, "notes": ["Spin–orbit coupling is left out. Where an edge is made of the levels of Sb, other than s levels, it can change that carrier's mass severalfold, and the other values change with the mass.", "With 4f held in the core, the band edges are those of the other electrons, and the real crystal may have a 4f level between them.", "Masses are in electron masses, at the polar phonons' energy from each band edge, and α is the Fröhlich coupling. The model leaves out short-range forces, which can trap a carrier whatever its α.", "The remaining notes are on the crystal's structure and ground state.", "Dy is calculated as trivalent, with its 4f electrons held in the core, so their moment and levels are left out. Its PAW file is pslibrary's, regenerated with an added f projector that was set by agreement with VASP.", "The ground state's values with spin–orbit coupling are our DFT code's without it, plus the changes that VASP finds in r²SCAN, since our DFT code can't add it with our PAW files that hold 4f electrons in the core."], "caution": "Some of these results are doubtful; see the notes after them.", "structure": {"cell": {"a": 6.309}, "sites": [["Dy", "4a", 0, 0, 0], ["Ni", "4c", 0.25, 0.25, 0.25], ["Sb", "4b", 0.5, 0.5, 0.5]], "relaxed_in": "r²SCAN", "starting_structure": "a measured one from the Crystallography Open Database"}, "values": {"electron_frohlich_coupling": 0.214, "electron_polaron_binding_meV": 5.0, "electron_polaron_mass_m_e": 0.72, "hole_frohlich_coupling": 0.128, "hole_polaron_binding_meV": 3.0, "hole_polaron_mass_m_e": 0.33, "mean_longitudinal_polar_phonon_meV": 23}, "ground_state": {"method": "r²SCAN", "program": "our DFT code", "energy_above_hull_meV_per_atom": 0, "magnetic_order_without_4f_moments": "none"}, "notes_on_the_results": {"notes": ["ε∞ is 16.80 and ε₀ is 19.8, and 1/ε∞ − 1/ε₀, as a mean over directions, is 0.00893. The longitudinal polar modes that screen most lie at about 23 meV.", "Electrons, at X: the conductivity mass is 0.69, and α uses ⟨√m⟩² = 0.99. Summed over the polar modes, α is 0.21, and with a mean phonon of 23 meV the length √(ħ/2mω) is 12.8 Å. The polaron is bound by 5.0 meV, and its mass is 0.72. With the band's anisotropy, the coupling adds to the polaron's mass, to first order, as α = 0.28 would in a round band. By direction and band, the masses run from about 0.50 to 12 or more, so one mass stands for them only roughly.", "Holes, at Γ: the conductivity mass is 0.32, and α uses ⟨√m⟩² = 0.36, over 3 bands. Summed over the polar modes, α is 0.13, and with a mean phonon of 23 meV the length √(ħ/2mω) is 21.4 Å. The polaron is bound by 3.0 meV, and its mass is 0.33. By direction and band, the masses run from about 0.10 to 1.7 or more, so one mass stands for them only roughly.", "Each band within 0.12 eV of an edge is calculated out to 0.4 Å⁻¹ from it, and interpolated smoothly between the calculated directions. The conductivity mass is from the carriers' mean squared speed in those bands, by Boltzmann's weights. Their kT is set to two fifths of the phonons' energy, so that a parabolic band's current would be carried at that energy.", "For the coupling and the range of masses, a band is taken as a parabola in each direction, which understates α and the polaron's mass where it flattens further out. Where it doesn't reach the phonons' energy, the parabola is fitted where it comes nearest to that, and is rough. In the coupling, a split-off band counts by its Boltzmann factor at 300 K, or is left out if it's over 0.04 eV away and flat in some direction. A polaron's mass is the conductivity mass times the factor that Feynman's whole solution gives for the ellipsoid that best fits its band.", "With so narrow a calculated gap, ε∞ and a light band's mass can be far off, and the polarons' values with them.", "The remaining notes are on the crystal's structure and ground state.", "Learned potentials relaxed some other structures of this formula and put them higher, and DFT didn't calculate them, so one may still be lower.", "Without spin–orbit coupling, a narrow gap in r²SCAN of a compound of Sb, Te, Hg or Tl can be too wide as well as too narrow."]}, "run_times": {"this_property": ["Our DFT code, r²SCAN DFPT Γ-point phonons, permittivity and Born charges with their ground state (3 atoms, 7×7×7 k-mesh, 10×10×10 non-uniform k-mesh for the field's response in a reduced basis): 2.2 min on 4 vCPUs (AMD EPYC).", "Our DFT code, r²SCAN single point with band energies, 2 runs (3 atoms, 7×7×7 k-mesh): 8 s (bands at 56 k-points) and 8 s (bands at 49 k-points) on 4 vCPUs (AMD EPYC).", "Our DFT code, r²SCAN single point with band energies (3 atoms, 7×7×7 k-mesh, bands at 169 k-points): 10 s on 16 vCPUs (Intel Xeon).", "Together these used 13 vCPU-minutes."]}}